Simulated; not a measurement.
{"formula": "EuFe2Br8", "space_group": "C2/m", "property": "effective masses", "method": {"name": "r²SCAN+U+rVV10 without spin–orbit coupling or phonons, as the bare bands' conductivity masses, averaged over each edge's carriers at 300 K", "program": "The DFT code and BoltzTraP2 26.3.1"}, "notes": ["A carrier's mass is the harmonic mean over directions.", "The distance to the next band is the least at one k-point, among the states within 0.1 eV of the edge.", "Spin–orbit coupling on its heavy atoms can change the masses markedly.", "The moments are held in their order, which a real crystal may have lost at 300 K. Another order, even of nearly the same energy, can halve or double a heavy mass.", "Values are capped at 50 mₑ. A heavier mass is only rough, and the interpolation's noise can make it far too light.", "These masses can depend strongly on the U, and with the same U two codes differed by a quarter in one of our tests. Real carriers in such a crystal may hop as small polarons, which are left out.", "The remaining notes are on the crystal's structure and ground state.", "r²SCAN can make the volume of a compound of divalent Eu 5% too small.", "Going by its formulas, the lowest mixture of competing phases holds more trivalent Eu than the crystal does. r²SCAN binds that ion too weakly, and so puts the crystal too low against that mixture, by up to about 30 meV per atom.", "r²SCAN puts europium's filled 4f states too high, so the real gap may be much wider than r²SCAN's.", "r²SCAN+U+rVV10 can choose the wrong magnetic order, or give one to a crystal that really has none."], "caution": "Some of these results are doubtful; see the notes after them.", "values": {"electron_mass_mₑ": 4.1, "electron_masses_by_direction_mₑ": {"along c": 1.4, "along b": 42, "normal to the bc plane": "over 50"}, "electron_density_of_states_mass_mₑ": 5.3, "effective_density_of_conduction_states_at_300_K_per_cm3": 3.1e+20, "distance_to_the_next_conduction_band_of_its_spin_eV": 0.21, "hole_mass_mₑ": 23, "hole_masses_by_direction_mₑ": {"along c": 7.7, "along b": "over 50", "normal to the bc plane": "over 50"}, "hole_density_of_states_mass_mₑ": 11, "effective_density_of_valence_states_at_300_K_per_cm3": 9.7e+20, "distance_to_the_next_valence_band_of_its_spin_eV": 0.04}, "structure": {"cell": {"a": 13.908, "b": 7.91, "c": 6.65, "beta": 95.82}, "sites": [["Eu", "2a", 0, 0, 0], ["Fe", "4i", 0.1825, 0, 0.6336], ["Br", "4i", 0.1809, 0, 0.2742], ["Br", "4i", 0.342, 0, 0.7682], ["Br", "8j", 0.094, 0.2387, 0.7386]], "relaxed_in": "r²SCAN+U+rVV10 (U = 2.5 eV on Fe)", "starting_structure": "a guess, made by putting other elements into another crystal's structure, and relaxing or resizing it with learned potentials"}, "ground_state": {"method": "r²SCAN+U+rVV10", "program": "dft", "energy_above_hull_meV_per_atom": 74, "magnetic_order": "antiferromagnetic"}, "notes_on_the_results": {"notes": ["Electrons: 1.40 mₑ along c, 42.5 along b and 5500 normal to the bc plane, with a harmonic mean of 4.06. Their density-of-states mass, with all bands and valleys, is 5.29 mₑ. At the edge's own wavevector, the next band of its spin lies 0.37 eV higher. Among the states within 0.1 eV of the edge, that vertical distance falls to about 0.21 eV.", "Holes: 7.73 mₑ along c, 4400 along b and over 92000 normal to the bc plane, with a harmonic mean of 23.2. Their density-of-states mass, with all bands and valleys, is 11.4 mₑ. At the edge's own wavevector, the next band of its spin lies 0.10 eV lower. Among the states within 0.1 eV of the edge, that vertical distance falls to about 0.04 eV.", "HSE06 puts a band edge in another valley, so the masses may differ from these.", "The gap of these bands, 0.11 eV, is well under HSE06's, 1.25, so their edges may be other states than the real ones, or have other shapes.", "The real crystal may be a metal, without these band edges.", "The magnetic cell is twice as large as the crystal's primitive cell. That folds the bands, so the next band can be the same one, brought from another wavevector.", "r²SCAN+U+rVV10 puts europium's filled 4f states too high, so the holes here may be theirs where a real crystal's aren't.", "The remaining notes are on the crystal's structure and ground state.", "The crystal's relaxation moved far from the starting structure."], "on_the_method": {"known_error": "We have no test on magnets or on bands as narrow as its electrons' and holes', whose masses depend strongly on the functional and the U, and whose real carriers often hop as small polarons."}}, "run_times": {"this_property": ["r²SCAN+U+rVV10 single point with band energies, 6 runs (22 atoms, 60 k-points, spin-polarised): from 14 s (bands at 1 k-point) to 2.3 min (bands at 320 k-points) on 16 vCPUs, summing to 7.0 min.", "BoltzTraP2, band interpolation and Boltzmann transport (22 atoms, 18 bands, 396 irreducible k-points): 6 s on 4 vCPUs (Intel Xeon).", "Together these used 1.9 vCPU-hours."]}}